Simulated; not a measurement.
{"formula": "SrCaO2", "space_group": "P4/mmm", "property": "spin–orbit splittings at the band edges", "method": {"name": "r²SCAN with spin–orbit coupling", "program": "dft", "known_error": "In our tests on 11 semiconductors with no atom heavier than tellurium, r²SCAN's split-off energies were typically 5% under the measured ones (in Carrier and Wei, arXiv:cond-mat/0403409), while its gaps are usually too narrow, and its spin splittings have had only one test against measurement (Sakano et al., arXiv:1205.3005)."}, "notes": ["The bands, and so the gap, were made self-consistent with spin–orbit coupling, with no atom moved.", "The crystal has an inversion, which with time reversal keeps every level twofold, so no band's spins are split.", "The remaining notes are on the crystal's structure and ground state.", "The gap in r²SCAN is typically 20 to 30% too narrow, by our tests."], "caution": "The crystal's structure or ground state is in some doubt; see the notes after the results.", "values": {"r²SCAN_gap_without_the_coupling_eV": 3.86, "r²SCAN_gap_with_the_coupling_eV": 3.83, "valence_top_at": "Γ", "conduction_bottom_at": "Γ", "valence_split_off_energy_eV": 0.076, "valence_spin_splitting_meV": 0, "valence_spin_splitting_coefficient_α_eV_Å": 0, "conduction_spin_splitting_meV": 0, "conduction_spin_splitting_coefficient_α_eV_Å": 0}, "structure": {"cell": {"a": 3.534, "c": 4.993}, "sites": [["Sr", "1a", 0, 0, 0], ["Ca", "1d", 0.5, 0.5, 0.5], ["O", "1b", 0, 0, 0.5], ["O", "1c", 0.5, 0.5, 0]], "relaxed_in": "r²SCAN", "starting_structure": "a calculated one from the Materials Project"}, "ground_state": {"method": "r²SCAN", "program": "dft", "energy_above_hull_meV_per_atom": 54, "magnetic_order": "none"}, "notes_on_the_results": {"notes": ["Without the coupling, the valence edge at Γ has three levels within 69 meV. With it, the second pair of levels there lies 38 meV lower than the first, and the third 116 meV lower. That fits one threefold level which the crystal field has split, with a split-off energy of 76 meV, though the levels' orbitals weren't examined.", "Without the coupling, the conduction edge isn't a threefold level that lies clear of the other bands, so it gets no split-off energy.", "The remaining notes are on the crystal's structure and ground state.", "Another structure of this formula, one from Alexandria in space group R-3m, lies 26 meV per atom below the crystal."]}, "run_times": {"this_property": ["r²SCAN+SOC single point with band energies (4 atoms, 150 k-points, with a search for the band edges over many further k-points): 6 s on 4 vCPUs (AMD EPYC)."]}}